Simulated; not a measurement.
{"formula": "CuAgAu14", "space_group": "Amm2", "property": "Bader charges", "method": {"name": "r²SCAN, with Bader's analysis of the density", "program": "our DFT code", "known_error": "In our tests on over 100 crystals, our DFT code's and VASP's mean charges of an element differed by 0.01 e in the median, and by about 0.3 e at most, in perchlorates, where our DFT code's match a calculation with all the electrons."}, "notes": ["Sites are numbered by element in the order of the structure's list, and are given only where an element's atoms differ by 0.05 e or more.", "A Bader charge is not an oxidation state: in a salt it's usually smaller, and in an alloy it also counts how the atoms share the space.", "Our own script averages the atoms' charges, and gives any maximum of the density on a bond between two like atoms of a non-metal or metalloid to those atoms.", "Electrons between the atoms, as in an electride, count as an atom's unless the density has a maximum there.", "The values leave out spin–orbit coupling."], "structure": {"cell": {"a": 9.548, "b": 5.779, "c": 9.986}, "sites": [["Cu", "2a", 0, 0, 0], ["Ag", "2a", 0, 0, 0.5031], ["Au", "2b", 0.5, 0, 0.3312], ["Au", "2b", 0.5, 0, 0.8324], ["Au", "4c", 0.241, 0, 0.1643], ["Au", "4c", 0.25, 0, 0.6664], ["Au", "4d", 0, 0.2482, 0.7526], ["Au", "4e", 0.5, 0.2486, 0.0813], ["Au", "8f", 0.2434, 0.2478, 0.918]], "relaxed_in": "r²SCAN", "starting_structure": "a calculated one from the Alexandria database"}, "values": {"mean_charges_e": {"Cu": 0.39, "Ag": 0.26, "Au": -0.05}, "charges_of_unlike_sites_e": {"Au1": -0.02, "Au2": -0.01, "Au3": -0.04, "Au4": -0.02, "Au5": -0.11, "Au6": -0.01, "Au7": -0.06}, "mean_basin_volumes_Å3": {"Cu": 12.1, "Ag": 15.3, "Au": 17.7}}, "ground_state": {"method": "r²SCAN", "program": "our DFT code", "energy_above_hull_meV_per_atom": 19, "magnetic_order": "none"}, "run_times": {"this_property": ["Our DFT code, r²SCAN single point with Bader charges (16 atoms, 864 k-points): 95 s on 16 vCPUs (Intel Xeon)."]}}